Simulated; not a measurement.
{"formula": "C8H16Cl2O2Pt", "space_group": "C2/c", "property": "refractive index and optical absorption", "method": {"name": "r²SCAN+rVV10 by independent particles, moved to HSE06's gap, without excitons, local fields, phonons or spin–orbit coupling", "program": "dft", "known_error": "In our tests on three crystals of molecules or rare-gas atoms the refractive index was 6 to 9% too high, partly because their relaxed cells are denser than the measured ones."}, "notes": ["If p, d or f levels of Pt form a band edge, spin–orbit coupling mixes them, which can brighten a weak or forbidden transition, though not one that parity forbids, and can shrink the spread between polarisations.", "If this gap lies between the filled and the empty d levels of Pt, excitations within that shell can absorb light far below it.", "The onsets rest on HSE06's gap, which is too narrow in such crystals, and leave out excitons, which lower a real edge and so take back much of that error, or reverse it. In our two tests, that gap lay 0.3 and 0.4 eV above the measured edge of absorption.", "Coordinates of k are in the reciprocal axes of the conventional cell.", "The remaining notes are on the crystal's structure and ground state.", "In a crystal of molecules, the gap in r²SCAN+rVV10 was typically 35 to 45% narrower than by G₀W₀ in our tests.", "With spin–orbit coupling a gap in r²SCAN+rVV10 is usually too narrow, so it needn't be nearer the real one than the gap without."], "caution": "Some of these results are doubtful; see the notes after them.", "structure": {"cell": {"a": 15.798, "b": 7.107, "c": 10.458, "beta": 99.59}, "sites": [["Pt", "4e", 0, 0.0254, 0.25], ["H", "8f", 0.0297, 0.4384, 0.4062], ["H", "8f", 0.0287, 0.236, 0.5007], ["H", "8f", 0.1324, 0.4571, 0.6192], ["H", "8f", 0.1278, 0.1608, 0.1019], ["H", "8f", 0.1861, 0.4871, 0.4845], ["H", "8f", 0.1922, 0.2704, 0.5689], ["H", "8f", 0.1928, 0.0008, 0.2087], ["H", "8f", 0.2374, 0.22, 0.1659], ["C", "8f", 0.0696, 0.3184, 0.4469], ["C", "8f", 0.0828, 0.2079, 0.3313], ["C", "8f", 0.1502, 0.3881, 0.5344], ["C", "8f", 0.1798, 0.1478, 0.1838], ["O", "8f", 0.156, 0.2411, 0.2968], ["Cl", "8f", 0.0975, 0.2132, 0.8432]], "relaxed_in": "r²SCAN+rVV10", "starting_structure": "a measured one from the Crystallography Open Database"}, "values": {"refractive_index_at_long_wavelengths": 1.72, "electronic_permittivity": 2.97, "refractive_index_at_589_nm": 1.76, "refractive_index_at_589_nm_by_polarisation": {"at 10° from c": 1.69, "along b": 1.76, "nearly perpendicular to the bc plane": 1.82}, "birefringence_at_long_wavelengths": 0.112, "birefringence_at_589_nm": 0.128, "abbe_number": 32, "onset_of_direct_absorption_at_1_per_μm_eV": 4.38, "onset_above_band_gap_eV": 0.04, "onset_of_direct_absorption_at_10_per_μm_eV": 4.62, "direct_absorption_at_589_nm_per_μm": 0, "efficiency_of_an_ideal_solar_cell_0.5_μm_thick_by_direct_absorption_percent": 0.0}, "ground_state": {"method": "r²SCAN+rVV10", "program": "dft", "energy_above_hull_meV_per_atom": 161, "magnetic_order": "none"}, "notes_on_the_results": {"notes": ["Every transition is moved up by 1.09 eV, which makes the least direct gap 4.36 eV, as in HSE06. The band gap in HSE06 is 4.34 eV, and without phonons nothing is absorbed between the two.", "The transition across r²SCAN+rVV10's least direct gap, at the zone-boundary point k = (1, 0, 0), is weak: its Kane energy 2|p|²/m is 0.02 eV, as a mean over polarisations. That is summed over the 2 transitions within about 0.03 eV of the lowest. The first transition at that point whose mean Kane energy is 1 eV or more lies 2.53 eV higher.", "Some polarisation reaches 1 per μm at 4.36 eV, and at 4.45 eV all of them do, a spread of 0.09 eV. The first polarisation lies at 40° from c and the last along b, 90° apart.", "Up to 11 eV, the mean ε₂, smoothed by 0.1 eV, has peaks of 2.0 at 4.9 eV, 0.78 at 5.4 eV, 1.5 at 6.3 eV and 5.9 at 7.6 eV.", "Spin–orbit coupling, which is left out, narrows the least direct gap by 0.22 eV, and may move the onsets by as much.", "The remaining notes are on the crystal's structure and ground state.", "Its volume ends 6% smaller than in the measured structure from which it began. The calculation leaves out thermal and zero-point expansion."]}, "run_times": {"this_property": ["HSE06 single point with band energies (58 atoms, 15 k-points, bands at 5 k-points): 26 s on 16 vCPUs (AMD EPYC).", "r²SCAN+rVV10 single point with independent-particle optics (58 atoms, 30 k-points, 242 bands, k·p interpolation between the k-points): 44 s on 16 vCPUs (Intel Xeon).", "r²SCAN+rVV10 single point with independent-particle optics (58 atoms, 30 k-points, 1 k-point for the optics, 92 empty bands): 23 s on 16 vCPUs (AMD EPYC).", "Together these used 25 vCPU-minutes."]}}